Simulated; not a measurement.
{"formula": "Er5Si3C", "space_group": "P6_3/mcm", "property": "Bader charges", "method": {"name": "r²SCAN, with Bader's analysis of the density", "program": "our DFT code", "known_error": "In our tests on ten compounds of lanthanides with 4f in the core, our DFT code's charge on the lanthanide was 0.03 to 0.08 e higher than VASP's, and no other element's differed by more."}, "notes": ["Sites are numbered by element in the order of the structure's list, and are given only where an element's atoms differ by 0.05 e or more.", "A Bader charge is not an oxidation state: in a salt it's usually smaller, and in an alloy it also counts how the atoms share the space.", "Our own script averages the atoms' charges, and gives any maximum of the density on a bond between two like atoms of a non-metal or metalloid to those atoms.", "Electrons between the atoms, as in an electride, count as an atom's unless the density has a maximum there.", "The remaining notes are on the crystal's structure and ground state.", "Er is calculated as trivalent, with its 4f electrons held in the core, so their moment and levels are left out. Its PAW file is pslibrary's, regenerated with an added f projector that was set by agreement with VASP."], "values": {"mean_charges_e": {"Er": 1.55, "Si": -1.91, "C": -2.03}, "charges_of_unlike_sites_e": {"Er1": 1.46, "Er2": 1.62}, "mean_basin_volumes_Å3": {"Er": 16.4, "Si": 30.9, "C": 16.5}}, "structure": {"cell": {"a": 8.328, "c": 6.358}, "sites": [["Er", "4d", "1/3", "2/3", 0], ["Er", "6g", 0.2214, 0, 0.25], ["Si", "6g", 0.5892, 0, 0.25], ["C", "2b", 0, 0, 0]], "relaxed_in": "r²SCAN", "starting_structure": "a calculated one from the Materials Project"}, "ground_state": {"method": "r²SCAN", "program": "our DFT code", "energy_above_hull_meV_per_atom": 37, "magnetic_order_without_4f_moments": "none"}, "run_times": {"this_property": ["Our DFT code, r²SCAN single point with Bader charges (18 atoms, 288 k-points): 42 s on 4 vCPUs (AMD EPYC)."]}}